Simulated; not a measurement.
{"formula": "MnFe14Si", "space_group": "Cmmm", "property": "magnetic ground state among collinear orders", "method": {"name": "r²SCAN", "program": "dft", "known_error": "On metals of V to Ni other than oxides and halides in our tests, it told rightly whether a magnet has a net moment or is an antiferromagnet in 82 of 96, made strong magnets' net moments 14% too large on average, and gave moments to 13 of 22 that have no magnetic order. Its competing phases and elements may have used one too. Put on one zero, their energies agreed within 0.13 meV per atom in nine of ten, but about one magnetic run in fifty ended in another state."}, "notes": ["The moments are spins alone, and a site's is that within a sphere whose radius is about 0.4 of its atom's shortest bond.", "A label such as Fe1 counts that element's sites, in the structure's order.", "Moments that are too large can reverse the polarisation's sign, as they do in iron.", "r²SCAN puts the magnetic metals Cr, Fe and Co too low in energy beside many of their compounds, so one that has been made can seem unstable, most of all where that element is among its competing phases.", "In our tests r²SCAN made most magnetic metals' net moments too large, a few by over half. A weak moment can be several times too large, and even a large one may not be real."], "caution": "Some of these results are doubtful; see the notes after them.", "values": {"magnetic_order": "ferromagnetic", "kind_of_order_is_decided_in_this_method": true, "net_moment_μB_per_formula_unit": 38.84, "magnetisation_T": 2.41, "site_moments_μB": {"Mn": 2.96, "Fe1": 2.76, "Fe2": 2.72, "Fe3": 2.47, "Fe4": 2.84, "Fe5": 2.76, "Fe6": 2.7, "Si": -0.15}, "spin_polarisation_at_fermi_level_percent": -44, "list_of_orders": [{"order": "parallel spins", "energy_meV_per_magnetic_atom": 0}, {"order": "Fe opposed to Mn (spins opposed in none of the Fe1–Fe6 pairs at 2.45 Å, none of the Fe3–Fe5 pairs at 2.46 Å, none of the Fe2–Fe6 pairs at 2.46 Å and all of the Fe3–Mn pairs at 2.48 Å)", "energy_meV_per_magnetic_atom": 15.7}, {"order": "spins opposed in none of the Fe1–Fe6 pairs at 2.45 Å, all of the Fe3–Fe5 pairs at 2.46 Å, none of the Fe2–Fe6 pairs at 2.46 Å and none of the Fe3–Mn pairs at 2.48 Å", "energy_meV_per_magnetic_atom": 77}, {"order": "spins opposed in all of the Fe1–Fe6 pairs at 2.45 Å, none of the Fe3–Fe5 pairs at 2.46 Å, all of the Fe2–Fe6 pairs at 2.46 Å and none of the Fe3–Mn pairs at 2.48 Å", "energy_meV_per_magnetic_atom": 174}]}, "structure": {"cell": {"a": 5.75, "b": 8.072, "c": 8.079}, "sites": [["Mn", "2a", 0, 0, 0], ["Fe", "2c", 0.5, 0, 0.5], ["Fe", "2d", 0, 0, 0.5], ["Fe", "4e", 0.25, 0.25, 0], ["Fe", "4f", 0.25, 0.25, 0.5], ["Fe", "8n", 0, 0.2502, 0.2464], ["Fe", "8o", 0.2511, 0, 0.254], ["Si", "2b", 0.5, 0, 0]], "relaxed_in": "r²SCAN", "starting_structure": "a calculated one from the Alexandria database"}, "ground_state": {"method": "r²SCAN", "program": "dft", "energy_above_hull_meV_per_atom": 37}, "notes_on_the_results": {"notes": ["By their coarse meshes of k-points, the list's energies can be several meV off.", "The polarisation is averaged over about 0.1 eV, and is negative since it favours the minority spin.", "This is the lowest state found from 41 collinear starts. The list's distances and energies, per Mn or Fe atom, are from rougher runs with fewer k-points, on the structure relaxed from parallel spins. With the two compared states relaxed and with the full k-points, the best other state lies 11.1 meV per Mn or Fe atom higher. The list leaves out further states, from +86 up."]}}